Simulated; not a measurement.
{"formula": "K2AuInI6", "space_group": "R3", "property": "orbital make-up of the electronic states", "method": {"name": "r²SCAN+rVV10, with Löwdin's projections of the states", "program": "our DFT code", "known_error": "In our tests on 61 crystals, our DFT code and VASP agreed within 0.05 eV on a centre and 1 point on a share nine times in ten, but another choice of orbitals often changes a share by 10 to 60% of itself, and typically moves a centre by 0.1 eV, or by 0.3 for an early metal's d and 0.7 for a metal's p."}, "notes": ["Our DFT code projects the states on free atoms' orbitals, made orthogonal by Löwdin's method, and our own script averages over energy, so counts and shares are approximate.", "A shell's centre is the mean energy of the middle 80% of its filled states, over all its element's atoms, and its marks are the means around their 10% and 90% points. Its count includes its share of the bonds, so a formally empty shell has one too.", "Energies are from the valence-band top, and states are counted down to −12 eV, or −17 for K 3p, In 5s, In 5p and I 5p. A shell may have gaps between its marks, so its centre is a mean and needn't be a level. Weight in a distant band can pull a mark far out, and the centre too.", "The shares of the highest filled and the lowest empty state are means over any states that are degenerate with them. Those within 0.3 eV can differ, since a flatter band nearby can outweigh that state.", "The rest of the states lies in shells that aren't named, such as most elements' outer s, or in no orbital, as between the atoms. Most metals' empty p shells aren't projected on, so their neighbours' counts and shares take in part of that weight.", "These states are calculated without spin–orbit coupling, which would split Au 5d, I 5p and In 5p.", "The remaining notes are on the crystal's structure and ground state.", "In our tests on compounds of Rh, Ir, Pd, Pt or Au with oxygen or a halogen, the gap in r²SCAN+rVV10 was typically 30 to 50% narrower than HSE06's, which may itself be too wide.", "With spin–orbit coupling a gap in r²SCAN+rVV10 is usually too narrow, so it needn't be nearer the real one than the gap without."], "caution": "The crystal's structure or ground state is in some doubt; see the notes after the results.", "structure": {"cell": {"a": 8.254, "c": 19.897}, "sites": [["K", "3a", 0, 0, 0], ["K", "3a", 0, 0, 0.4762], ["Au", "3a", 0, 0, 0.1804], ["In", "3a", 0, 0, 0.7509], ["I", "9b", 0.0292, 0.6066, 0.5191], ["I", "9b", 0.0861, 0.3368, 0.3461]], "relaxed_in": "r²SCAN+rVV10", "starting_structure": "a calculated one from the Alexandria database"}, "values": {"filled_shells": {"K 3p": {"electrons_per_atom": 6.0, "centre_eV": -13.18, "lower_mark_eV": -13.2, "upper_mark_eV": -13.0}, "Au 5d": {"electrons_per_atom": 9.8, "centre_eV": -2.55, "lower_mark_eV": -3.8, "upper_mark_eV": -0.7}, "In 5s": {"electrons_per_atom": 1.1, "centre_eV": -5.69, "lower_mark_eV": -11.4, "upper_mark_eV": -3.5}, "In 5p": {"electrons_per_atom": 1.7, "centre_eV": null, "lower_mark_eV": null, "upper_mark_eV": -1.7}, "I 5p": {"electrons_per_atom": 5.4, "centre_eV": -1.64, "lower_mark_eV": -3.7, "upper_mark_eV": -0.5}}, "shares_within_0.3_eV_of_the_valence_band_top_percent": {"I 5p": 71, "Au 5d": 26, "the rest": 3}, "shares_within_0.3_eV_of_the_conduction_band_bottom_percent": {"I 5p": 45, "In 5s": 36, "In 5p": 3, "Au 5d": 1, "the rest": 15}, "shares_of_the_highest_filled_state_percent": {"I 5p": 71, "Au 5d": 27, "the rest": 2}, "shares_of_the_lowest_empty_state_percent": {"I 5p": 43, "In 5s": 35, "In 5p": 3, "Au 5d": 1, "the rest": 18}}, "ground_state": {"method": "r²SCAN+rVV10", "program": "our DFT code", "energy_above_hull_meV_per_atom": 72, "magnetic_order": "none"}, "notes_on_the_results": {"notes": ["Part of In 5p lies far down, among the s bands, which pull its lower mark down to −12.1 eV, and can pull its centre too, which comes out at −5.30 eV, so neither is given as a value.", "The highest energy at which K 3p holds most of the states is −13.09 eV, and the next band begins 0.40 eV above that.", "The remaining notes are on the crystal's structure and ground state.", "The crystal's relaxation moved far from the starting structure."]}, "run_times": {"this_property": ["Our DFT code, r²SCAN+rVV10 single point with density of states (10 atoms, 4×4×4 k-mesh, 9×9×9 k-mesh for the density of states): 67 s on 16 vCPUs (Intel Xeon)."]}}